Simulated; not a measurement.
{"formula": "Al2GeTe4", "space_group": "I-4", "property": "electronic permittivity and Born charges", "method": {"name": "HSE06 perturbation theory, with the ions held, on the structure from r²SCAN+rVV10", "program": "dft", "known_error": "In our tests of HSE06 on 19 crystals without moments, the electronic permittivity was typically 2% from the measured one, and at worst 35% too low."}, "notes": ["The indices and the reflectance, at normal incidence, hold well below the gap and above the vibrations, and the polarisability is by Clausius and Mossotti's relation. A single permittivity is a mean over directions, and the single index and the reflectance follow from the mean electronic permittivity. The principal indices are listed lowest first, and the birefringence is their spread.", "Tensors have x along a and y in the plane of a and b, and a Born tensor is that of the atom at its site's listed position, with a row for each direction of the field. An element's sites are numbered in the structure's order.", "The structure's stability wasn't tested in HSE06.", "The values leave out spin–orbit coupling.", "The remaining notes are on the crystal's structure and ground state.", "Without spin–orbit coupling, a narrow gap in r²SCAN+rVV10 of a compound of Sb, Te, Hg or Tl can be too wide as well as too narrow."], "caution": "Some of these results are doubtful; see the notes after them.", "structure": {"cell": {"a": 6.385, "c": 11.414}, "sites": [["Al", "2a", 0, 0, 0], ["Al", "2c", 0, 0.5, 0.25], ["Ge", "2b", 0, 0, 0.5], ["Te", "8g", 0.2257, 0.2365, 0.8604]], "relaxed_in": "r²SCAN+rVV10", "starting_structure": "a calculated one from the Open Quantum Materials Database"}, "values": {"electronic_permittivity": 8.82, "refractive_index": 2.97, "principal_refractive_indices": [2.793, 3.055, 3.055], "birefringence": 0.262, "reflectance_below_the_gap": 0.246, "electronic_polarisability_Å3_per_formula_unit": 40.2, "electronic_permittivity_tensor": [[9.33, 0, 0], [0, 9.33, 0], [0, 0, 7.8]], "born_charges_e": [{"site": "Al1", "mean": 2.46, "tensor": [[2.83, 0.43, 0], [-0.43, 2.83, 0], [0, 0, 1.71]]}, {"site": "Al2", "mean": 2.41, "tensor": [[2.19, 0.3, 0], [-0.3, 2.19, 0], [0, 0, 2.84]]}, {"site": "Ge", "mean": 2.29, "tensor": [[2.73, -0.33, 0], [0.33, 2.73, 0], [0, 0, 1.41]]}, {"site": "Te", "mean": -1.79, "tensor": [[-1.84, -1.05, 0.1], [-0.85, -2.03, -0.85], [0.28, -0.67, -1.49]]}]}, "ground_state": {"method": "r²SCAN+rVV10", "program": "dft", "energy_above_hull_meV_per_atom": 98, "magnetic_order": "none"}, "notes_on_the_results": {"notes": ["Those differ slightly, which adds to the error of any difference between the runs, and can by itself fail a check.", "The field's first k-mesh was too coarse, so HSE06's response is from a finer one.", "Where the gap without exact exchange is narrow or closed, as it is here, HSE06's electronic permittivity can be far off.", "The remaining notes are on the crystal's structure and ground state.", "In a separate calculation of its elastic constants at 0 K, a strain lowered the structure's energy, so it came out mechanically unstable. These values are for it undistorted."]}, "run_times": {"this_property": ["HSE06 single point (7 atoms, 16 k-points): 5 s on 16 vCPUs (AMD EPYC).", "HSE06 DFPT permittivity and Born charges with their ground state (7 atoms, 16 k-points): 4.5 min on 16 vCPUs (Intel Xeon).", "r²SCAN DFPT permittivity and Born charges with their ground state (7 atoms, 16 k-points): 68 s on 4 vCPUs (Intel Xeon).", "r²SCAN DFPT permittivity and Born charges with their ground state (7 atoms, 75 k-points, further k-points of its own for the field's response): 19 s on 16 vCPUs (Intel Xeon).", "HSE06 DFPT permittivity and Born charges with their ground state (7 atoms, 75 k-points, further k-points of its own for the field's response): 2.5 min on 32 vCPUs (Intel Xeon).", "Together these used 2.7 vCPU-hours."]}}